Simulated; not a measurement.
{"formula": "CoTi6N4", "space_group": "Cmcm", "property": "orbital make-up of the electronic states", "method": {"name": "r²SCAN, with Löwdin's projections of the states", "program": "our DFT code", "known_error": "In our tests on 61 crystals, our DFT code and VASP agreed within 0.05 eV on a centre and 1 point on a share nine times in ten, but another choice of orbitals often changes a share by 10 to 60% of itself, and typically moves a centre by 0.1 eV, or by 0.3 for an early metal's d and 0.7 for a metal's p."}, "notes": ["Our DFT code projects the states on free atoms' orbitals, made orthogonal by Löwdin's method, and our own script averages over energy, so counts and shares are approximate.", "A shell's centre is the mean energy of the middle 80% of its filled states, over all its element's atoms, and its marks are the means around their 10% and 90% points. Its count includes its share of the bonds, so a formally empty shell has one too.", "What a shell has below the lowest energy that is counted, as in the 2s bands of N, O and F, is left out, so its count can be short.", "Energies are from the Fermi level, and states are counted down to −12 eV. A shell may have gaps between its marks, so its centre is a mean and needn't be a level. Weight in a distant band can pull a mark far out, and the centre too.", "Densities of states are of both spins, and are converged to about 5%, except beside narrow peaks and in dips. Those at the Fermi level are averaged over about 0.1 eV, so beside a steep edge they take in its tail.", "The rest of the states lies in shells that aren't named, such as most elements' outer s, or in no orbital, as between the atoms. Most metals' empty p shells aren't projected on, so their neighbours' counts and shares take in part of that weight.", "The remaining notes are on the crystal's structure and ground state.", "r²SCAN can give a metal moments that are too large, or that the real one lacks, and can choose the wrong order."], "caution": "The crystal's structure or ground state is in some doubt; see the notes after the results.", "values": {"filled_shells": {"Co 3d": {"electrons_per_atom": 7.9, "centre_eV": -2.29, "lower_mark_eV": -3.1, "upper_mark_eV": -1.1}, "Ti 3d": {"electrons_per_atom": 2.7, "centre_eV": -3.02, "lower_mark_eV": -6.2, "upper_mark_eV": -0.5}, "N 2p": {"electrons_per_atom": 4.2, "centre_eV": -5.45, "lower_mark_eV": -6.9, "upper_mark_eV": -3.9}}, "states_at_the_fermi_level_per_eV_per_atom": 0.48, "mean_states_per_eV_per_atom_in_ranges_from_the_fermi_level": {"−1.5 to 0 eV": 0.47, "−0.3 to 0 eV": 0.46, "0 to 0.3 eV": 0.48, "0 to 1.5 eV": 0.67}, "shares_at_the_fermi_level_percent": {"Ti 3d": 75, "Co 3d": 13, "N 2p": 6, "the rest": 6}, "states_at_the_fermi_level_per_eV_per_atom_of_its_element": {"Co 3d": 0.68, "Ti 3d": 0.65, "N 2p": 0.082}}, "structure": {"cell": {"a": 2.998, "b": 10.122, "c": 15.763}, "sites": [["Co", "4c", 0, 0.1624, 0.25], ["Ti", "4a", 0, 0, 0], ["Ti", "4c", 0, 0.8453, 0.25], ["Ti", "8f", 0, 0.2762, 0.0802], ["Ti", "8f", 0, 0.4586, 0.6537], ["N", "8f", 0, 0.0925, 0.6214], ["N", "8f", 0, 0.3626, 0.54]], "relaxed_in": "r²SCAN", "starting_structure": "a calculated one from the Alexandria database"}, "ground_state": {"method": "r²SCAN", "program": "our DFT code", "energy_above_hull_meV_per_atom": 19, "magnetic_order": "ferromagnetic", "kind_of_order_is_decided_in_this_method": false}, "notes_on_the_results": {"notes": ["Within 1.5 eV of the Fermi level the density of states, per eV and atom and averaged over about 0.1 eV, is highest (1.00) at +1.15 eV. Within 1.5 eV of the Fermi level it is lowest (0.32) at −0.65 eV.", "The remaining notes are on the crystal's structure and ground state.", "The magnetic order is undecided, since the lowest states are too close to rank with confidence."]}, "run_times": {"this_property": ["Our DFT code, r²SCAN single point with density of states, 2 runs (22 atoms, 2,645-point k-mesh for the density of states, spin-polarised): 4.2 min (432 k-points) and 8.4 min (1,444 k-points) on 16 vCPUs (AMD EPYC)."]}}